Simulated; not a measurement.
{"material": "W(110) on Pb-ended PbTiO₃(100) (tetragonal perovskite structure)", "family": "metal films on ceramics with which they would react", "design": {"metal": "W(110)", "substrate": "PbTiO3(100):Pb"}, "interface": "W(110) on Pb-ended PbTiO₃(100) (tetragonal perovskite structure)", "metal_structure": "bcc", "model": "A clean film on a clean face, at 0 K. It is strained to a common cell with at least six of its atoms to a layer, and never to a smaller one or a multiple of that, even where the two lattices match, so it usually meets the face at many different sites. The work of adhesion is the work to part them, or twice the metal's surface energy if that is less. The contact angle follows from it by the Young–Dupré equation.", "method": "r²SCAN+rVV10 with PAW at 450 eV, in the DFT code. The learned potential PET-MAD searched for the face's reconstruction and the film's placing, and DFT relaxed the lowest that it found, with the ceramic's lower half held and the film's outer layers rigid. There is no dipole correction. Each material's crystal and surface energy, and an insulator's band edges, were calculated once beforehand, and aren't among this design's timed runs.", "check_against_measurements": {"summary": "This method failed its check. On 45 pairs that would react, changes in the work of adhesion were 1.3 J/m² from those of liquid drops, mostly read at second hand, where 0.45 was allowed and predicting none gives 0.94. Under half of the large changes had the right sign. The drops' works were divided by 0.78, for temperature. A real drop lies on the products of its reaction, while this film lies on the unreacted crystal. The angle was not scored, and the height and any barrier are unchecked.", "properties": {}}, "warnings": ["This face's ending names its highest atoms, or an ionic crystal's highest cation, which needn't make up its whole outer plane.", "A barrier below about 1 eV may be no barrier at all, since r²SCAN's Fermi level stops near its own conduction edge, which lies up to 0.8 eV below HSE06's.", "There is no Hubbard U, and no spin unless the metal is a magnet, so electrons that pass to the oxide's cations are poorly described.", "There is no spin–orbit coupling, which weakens the bonds of metallic bismuth, and lowers the conduction edge of a compound of lead or bismuth."], "work_of_adhesion_J_per_m2": 1.29, "work_to_part_J_per_m2": 1.29, "work_to_part_before_sides_relax_J_per_m2": 2.6, "work_to_part_by_PET_MAD_J_per_m2": 0.71, "given_back_as_sides_relax_J_per_m2": {"film": 0.44, "ceramic": 0.87}, "contact_angle_degrees": 132, "metal_surface_energy_J_per_m2": 3.91, "ceramic_surface_energy_mean_of_both_faces_J_per_m2": 1.07, "first_layer_above_highest_ceramic_atom_angstrom": 2.19, "first_layer_to_nearest_ceramic_atom": {"W–Ti": {"least_angstrom": 4.09, "mean_angstrom": 4.58, "film_atoms": 9, "film_atoms_near_the_least": 4, "near_means_within_angstrom": 0.35}, "W–O": {"least_angstrom": 1.99, "mean_angstrom": 2.84, "film_atoms": 9, "film_atoms_near_the_least": 4, "near_means_within_angstrom": 0.35}, "W–Pb": {"least_angstrom": 2.77, "mean_angstrom": 3.02, "film_atoms": 9, "film_atoms_near_the_least": 5, "near_means_within_angstrom": 0.35}}, "in_the_top_angstrom_of_a_cell_of_the_bare_face": "1 Pb and 1 O", "area_angstrom2": 65.3, "film_principal_strains": [0.0264, 0.0007], "angle_as_laid_between_film_shortest_in_plane_bond_and_face_shortest_repeat_degrees": 19.9, "k_mesh": [3, 3, 1], "electron_barrier_with_HSE06_edges_eV": 0.55, "ceramic_HSE06_gap_on_its_mesh_eV": 2.93, "barrier_range_over_the_middle_atoms_eV": 0.27, "barrier_definition": "The bulk's HSE06 conduction edge, lined up on the electrostatic potential at the slab's middle atoms, less the slab's r²SCAN+rVV10 Fermi level. The range is the span of those atoms' line-ups. That span is between single sites of a thin, relaxed slab, and isn't the mean's error. In 173 test designs the innermost atoms alone moved the mean by at most about 0.25 eV.", "bulk_HSE06_and_r2SCAN_edges_seconds_on_16_CPUs": 9, "crystals": ["PbTiO₃ is indexed in P4mm, with a = 3.874 Å, c = 4.215 Å, as DFT relaxed it. It started from the Crystallography Open Database's entry 2107521, which PET-MAD relaxed first."], "structure_relaxed_by_PET_MAD": {"cell_angstrom": [[7.749, 0.0, 0.0], [0.0, 8.43, 0.0], [0.0, 0.0, 30.127]], "elements": ["Ti", "Ti", "Ti", "Ti", "O", "O", "O", "O", "O", "O", "O", "O", "Pb", "Pb", "Pb", "Pb", "O", "O", "O", "O", "Ti", "Ti", "Ti", "Ti", "O", "O", "O", "O", "O", "O", "O", "O", "Pb", "Pb", "Pb", "Pb", "O", "O", "O", "O", "Ti", "Ti", "Ti", "Ti", "O", "O", "O", "O", "O", "O", "O", "O", "Pb", "Pb", "Pb", "Pb", "O", "O", "O", "O", "W", "W", "W", "W", "W", "W", "W", "W", "W", "W", "W", "W", "W", "W", "W", "W", "W", "W", "W", "W", "W", "W", "W", "W", "W", "W", "W", "W", "W", "W", "W", "W", "W", "W", "W", "W"], "positions_angstrom": [[1.937, 1.942, 5.698], [1.937, 6.157, 5.698], [5.811, 1.942, 5.698], [5.811, 6.157, 5.698], [1.937, 3.693, 5.649], [1.937, 7.908, 5.649], [5.811, 3.693, 5.649], [5.811, 7.908, 5.649], [7.748, 1.622, 5.5], [7.748, 5.837, 5.5], [3.874, 1.622, 5.5], [3.874, 5.837, 5.5], [0.0, 8.373, 7.38], [0.0, 4.158, 7.38], [3.874, 8.373, 7.38], [3.874, 4.158, 7.38], [1.937, 1.634, 7.504], [1.937, 5.849, 7.504], [5.811, 1.634, 7.504], [5.811, 5.849, 7.504], [1.937, 1.966, 9.474], [1.937, 6.181, 9.474], [5.812, 1.966, 9.474], [5.812, 6.181, 9.474], [1.937, 3.73, 9.474], [1.937, 7.945, 9.474], [5.812, 3.73, 9.474], [5.812, 7.945, 9.474], [0.0, 1.606, 9.474], [0.0, 5.821, 9.474], [3.874, 1.606, 9.474], [3.874, 5.821, 9.474], [0.038, 0.01, 11.401], [0.004, 4.224, 11.403], [3.857, -0.025, 11.361], [3.846, 4.176, 11.339], [1.984, 1.576, 11.403], [1.995, 5.829, 11.428], [5.754, 1.651, 11.411], [5.75, 5.856, 11.438], [1.954, 1.916, 13.387], [1.935, 6.166, 13.302], [5.824, 2.022, 13.236], [5.793, 6.112, 13.329], [2.025, 3.712, 13.336], [1.944, 7.926, 13.233], [5.779, 3.798, 13.268], [5.774, 7.866, 13.395], [-0.045, 1.695, 13.27], [0.016, 5.83, 13.312], [3.963, 1.614, 13.524], [3.842, 5.842, 13.604], [7.656, -0.117, 15.308], [7.949, 3.969, 15.268], [3.645, -0.076, 15.386], [4.003, 3.911, 15.345], [1.829, 1.421, 15.184], [1.446, 6.354, 15.685], [6.078, 2.419, 15.746], [6.116, 5.597, 15.644], [9.048, 6.353, 17.566], [6.2, 5.556, 17.537], [11.454, 4.508, 18.112], [8.918, 9.211, 18.039], [6.376, 8.261, 18.054], [11.555, 7.322, 18.108], [8.88, 3.575, 18.052], [6.259, 10.99, 17.638], [11.46, 10.154, 18.118], [10.183, 5.462, 20.199], [7.598, 4.532, 20.092], [5.065, 3.611, 20.168], [10.17, 8.235, 20.179], [7.607, 7.291, 20.136], [5.04, 6.39, 20.202], [10.189, 11.081, 20.216], [7.62, 10.143, 20.175], [5.057, 9.237, 20.185], [8.904, 6.393, 22.391], [6.321, 5.456, 22.391], [11.487, 4.52, 22.391], [8.904, 9.203, 22.391], [6.321, 8.266, 22.391], [11.487, 7.33, 22.391], [8.904, 3.583, 22.391], [6.321, 11.076, 22.391], [11.487, 10.14, 22.391], [10.195, 5.456, 24.627], [7.612, 4.52, 24.627], [5.03, 3.583, 24.627], [10.195, 8.266, 24.627], [7.612, 7.33, 24.627], [5.03, 6.393, 24.627], [10.195, 11.076, 24.627], [7.612, 10.14, 24.627], [5.03, 9.203, 24.627]]}, "structure_relaxed_by_DFT": {"cell_angstrom": [[7.749, 0.0, 0.0], [0.0, 8.43, 0.0], [0.0, 0.0, 30.127]], "elements": ["Ti", "Ti", "Ti", "Ti", "O", "O", "O", "O", "O", "O", "O", "O", "Pb", "Pb", "Pb", "Pb", "O", "O", "O", "O", "Ti", "Ti", "Ti", "Ti", "O", "O", "O", "O", "O", "O", "O", "O", "Pb", "Pb", "Pb", "Pb", "O", "O", "O", "O", "Ti", "Ti", "Ti", "Ti", "O", "O", "O", "O", "O", "O", "O", "O", "Pb", "Pb", "Pb", "Pb", "O", "O", "O", "O", "W", "W", "W", "W", "W", "W", "W", "W", "W", "W", "W", "W", "W", "W", "W", "W", "W", "W", "W", "W", "W", "W", "W", "W", "W", "W", "W", "W", "W", "W", "W", "W", "W", "W", "W", "W"], "positions_angstrom": [[1.937, 1.942, 5.698], [1.937, 6.157, 5.698], [5.811, 1.942, 5.698], [5.811, 6.157, 5.698], [1.937, 3.693, 5.649], [1.937, 7.908, 5.649], [5.811, 3.693, 5.649], [5.811, 7.908, 5.649], [7.748, 1.622, 5.5], [7.748, 5.837, 5.5], [3.874, 1.622, 5.5], [3.874, 5.837, 5.5], [0.0, 8.373, 7.38], [0.0, 4.158, 7.38], [3.874, 8.373, 7.38], [3.874, 4.158, 7.38], [1.937, 1.634, 7.504], [1.937, 5.849, 7.504], [5.811, 1.634, 7.504], [5.811, 5.849, 7.504], [1.937, 1.966, 9.474], [1.937, 6.181, 9.474], [5.812, 1.966, 9.474], [5.812, 6.181, 9.474], [1.937, 3.73, 9.474], [1.937, 7.945, 9.474], [5.812, 3.73, 9.474], [5.812, 7.945, 9.474], [0.0, 1.606, 9.474], [0.0, 5.821, 9.474], [3.874, 1.606, 9.474], [3.874, 5.821, 9.474], [-0.026, 0.013, 11.346], [0.023, 4.214, 11.334], [3.919, -0.032, 11.318], [3.823, 4.169, 11.315], [2.007, 1.63, 11.405], [1.995, 5.798, 11.4], [5.754, 1.628, 11.429], [5.726, 5.866, 11.383], [1.922, 1.795, 13.369], [1.9, 6.244, 13.31], [5.86, 2.083, 13.35], [5.797, 6.08, 13.286], [2.114, 3.594, 13.412], [2.005, 8.01, 13.132], [5.735, 3.842, 13.133], [5.685, 7.86, 13.359], [-0.012, 1.713, 13.224], [-0.001, 5.902, 13.117], [3.964, 1.604, 13.617], [3.809, 5.85, 13.505], [7.622, -0.232, 15.1], [7.925, 4.026, 15.084], [3.786, -0.173, 15.109], [3.927, 3.929, 15.06], [1.762, 1.228, 15.289], [1.486, 6.386, 15.359], [6.048, 2.388, 15.41], [6.179, 5.601, 15.362], [9.085, 6.412, 17.359], [6.304, 5.573, 17.347], [11.548, 4.588, 17.76], [9.046, 9.319, 17.547], [6.452, 8.337, 17.735], [11.602, 7.378, 17.736], [8.961, 3.625, 17.728], [6.34, 11.064, 17.408], [11.565, 10.213, 17.756], [10.267, 5.524, 19.821], [7.677, 4.594, 19.742], [5.148, 3.664, 19.798], [10.256, 8.31, 19.792], [7.712, 7.37, 19.755], [5.12, 6.454, 19.821], [10.277, 11.121, 19.836], [7.706, 10.202, 19.796], [5.128, 9.292, 19.818], [8.99, 6.456, 22.017], [6.407, 5.52, 22.017], [11.573, 4.583, 22.017], [8.99, 9.266, 22.017], [6.407, 8.33, 22.017], [11.573, 7.393, 22.017], [8.99, 3.646, 22.017], [6.407, 11.14, 22.017], [11.573, 10.203, 22.017], [10.281, 5.52, 24.253], [7.698, 4.583, 24.253], [5.116, 3.646, 24.253], [10.281, 8.33, 24.253], [7.698, 7.393, 24.253], [5.116, 6.456, 24.253], [10.281, 11.14, 24.253], [7.698, 10.203, 24.253], [5.116, 9.266, 24.253]]}, "notes_on_the_results": {"warnings": ["By PET-MAD's energies of known phases, these two would react, by 0.07 eV an atom. This is their contact before any new phase has grown."]}, "run_times": ["search of a film's placings with PET-MAD (96 atoms): 114 s on 16 vCPUs (AMD EPYC).", "r²SCAN+rVV10 relaxation of a slab, 5 runs (36 to 96 atoms): 29 to 1,101 s each on 16 vCPUs (Intel Xeon).", "r²SCAN+rVV10 levels of a slab (96 atoms): 72 s on 16 vCPUs (Intel Xeon)."]}